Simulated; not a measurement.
{"formula": "Hf2CoGa", "space_group": "P2_1/m", "property": "magnetic ground state among collinear orders", "method": {"name": "r²SCAN", "program": "dft", "known_error": "On metals of V to Ni other than oxides and halides in our tests, it told rightly whether a magnet has a net moment or is an antiferromagnet in 82 of 96, made strong magnets' net moments 14% too large on average, and gave moments to 13 of 22 that have no magnetic order. Its competing phases and elements may have used any of our builds. Put on one zero, their energies agreed within 0.13 meV per atom in nine of ten, but about one magnetic run in fifty ended in another state."}, "notes": ["The moments are spins alone, and a site's is that within a sphere whose radius is about 0.4 of its atom's shortest bond.", "A label such as Hf2 counts that element's sites, in the structure's order.", "The values with spin–orbit coupling rest on a further run, with no atom moved and the spins started along c. All the others leave it out.", "r²SCAN puts the magnetic metals Cr, Fe and Co too low in energy beside many of their compounds, so one that has been made can seem unstable, most of all where that element is among its competing phases.", "Plain r²SCAN's moments in the antiferromagnetic metals that we tested were about right where the measured ones are large, but 1 to 2 μB too high where those are about 2 μB or less. Plain r²SCAN also gives moments, small or large, to many metals that have no magnetic order."], "caution": "Some of these results are doubtful; see the notes after them.", "structure": {"cell": {"a": 5.389, "b": 4.024, "c": 6.818, "beta": 110.62}, "sites": [["Hf", "2e", 0.1909, 0.25, 0.4363], ["Hf", "2e", 0.2276, 0.25, 0.9125], ["Co", "2e", 0.6549, 0.25, 0.2938], ["Ga", "2e", 0.6661, 0.25, 0.7835]], "relaxed_in": "r²SCAN", "starting_structure": "a guess, made by putting other elements into a known structure and scaling its cell"}, "values": {"magnetic_order": "antiferromagnetic", "kind_of_order_is_decided_in_this_method": true, "net_moment_μB_per_formula_unit": 0.0, "site_moments_μB": {"Hf2": [0.04, -0.04], "Co": [0.92, -0.92]}, "with_spin_orbit": {"sizes_of_spin_moments_μB": {"Co": 0.91}}, "without_it_on_the_same_k_points": {"sizes_of_spin_moments_μB": {"Co": 0.92}}, "list_of_orders": [{"order": "the ground state's order (spins opposed in none of the Co–Co pairs at 3.96 Å and all at 4.28 Å)", "energy_meV_per_magnetic_atom": -13.8}, {"order": "spins opposed in all of the Co–Co pairs at 3.96 Å, half at 4.28 Å and none at 5.39 Å (0.7 μB on Co)", "energy_meV_per_magnetic_atom": -6.1}, {"order": "spins opposed in none of the Co–Co pairs at 3.96 Å and 2/3 at 4.28 Å (0.6 μB on Co)", "energy_meV_per_magnetic_atom": -5.8}, {"order": "spins opposed in all of the Co–Co pairs at 3.96 Å, half at 4.28 Å and all at 5.39 Å (0.6 μB on Co)", "energy_meV_per_magnetic_atom": -4.7}, {"order": "no moments", "energy_meV_per_magnetic_atom": 0}]}, "ground_state": {"method": "r²SCAN", "program": "dft", "energy_above_hull_meV_per_atom": 82}, "notes_on_the_results": {"notes": ["By their coarse meshes of k-points, the list's energies can be several meV off.", "Spins are parallel out to 4.02 Å, and opposed in all of the Co–Co pairs at 4.26 Å and in all at 4.29 Å. The spins form alternating (001) layers, 2.6 to 3.7 Å apart. Only some starts reach its moments, and DFT often gives such a metal moments that the real one lacks, so this one's may not be real.", "This is the lowest state found from 15 collinear starts. The list's distances and energies, per Co, are from rougher runs with fewer k-points, on the structure relaxed from parallel spins. With the two compared states relaxed and with the full k-points, this state lies 19.7 meV per Co below the state without moments. The list leaves out further states, from −2.6 up."]}}